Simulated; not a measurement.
{"formula": "AgF", "space_group": "P6_3/mcm", "property": "spin–orbit splittings at the band edges", "method": {"name": "r²SCAN with spin–orbit coupling", "program": "dft", "known_error": "In our tests on 11 semiconductors with no atom heavier than tellurium, r²SCAN's split-off energies were typically 5% under the measured ones (in Carrier and Wei, arXiv:cond-mat/0403409), while its gaps are usually too narrow, and its spin splittings have had only one test against measurement (Sakano et al., arXiv:1205.3005)."}, "notes": ["The bands, and so the gap, were made self-consistent with spin–orbit coupling, with no atom moved.", "The crystal has an inversion, which with time reversal keeps every level twofold, so no band's spins are split.", "The remaining notes are on the crystal's structure and ground state.", "r²SCAN puts Cu's and Ag's filled d levels too high, so such a compound's gap is typically 1 to 2 eV too narrow, and can close."], "caution": "The crystal's structure or ground state is in some doubt; see the notes after the results.", "structure": {"cell": {"a": 6.596, "c": 5.059}, "sites": [["Ag", "6g", 0.2574, 0, 0.25], ["F", "6g", 0.6097, 0, 0.25]], "relaxed_in": "r²SCAN", "starting_structure": "a calculated one from the Alexandria database"}, "values": {"r²SCAN_gap_without_the_coupling_eV": 0.62, "r²SCAN_gap_with_the_coupling_eV": 0.59, "valence_top_at": "M", "conduction_bottom_at": "Γ", "valence_spin_splitting_meV": 0, "valence_spin_splitting_coefficient_α_eV_Å": 0, "conduction_spin_splitting_meV": 0, "conduction_spin_splitting_coefficient_α_eV_Å": 0}, "measured": ["Measured on AgF (Fm-3m): band gap 2.8 eV (4.8 K).", "Measured on AgF (phase not stated): band gap 2.8 eV (single crystal, indirect)."], "ground_state": {"method": "r²SCAN", "program": "dft", "energy_above_hull_meV_per_atom": 61, "magnetic_order": "none"}, "notes_on_the_results": {"notes": ["Without the coupling, the valence edge at M has three levels within 284 meV. With it, the second pair of levels there lies 88 meV lower than the first, and the third 319 meV lower. The closest fit to one threefold level has a split-off energy of 156 meV. That doesn't count as a value, since the fit misses one of the levels by 27 meV.", "Without the coupling, the conduction edge isn't a threefold level that lies clear of the other bands, so it gets no split-off energy.", "The remaining notes are on the crystal's structure and ground state.", "The crystal lies 61 meV per atom above another structure of this formula, one from our own calculations in space group P6_3/mmc.", "Another structure of this formula, a measured one (COD 9008598) in space group Fm-3m, lies 41 meV per atom below the crystal."]}, "run_times": {"this_property": ["r²SCAN+SOC single point with band energies (12 atoms, 96 k-points, with a search for the band edges over many further k-points): 10 s on 16 vCPUs (Intel Xeon)."]}}